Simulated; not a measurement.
{"step": "Pt(CH3)2(CO)2* → Pt(CH3)2(CO)* + CO*", "covered_by": "CH3*, 6 in the cell, or 3.8 a nm²", "face": "PtSi(011)", "about": "Part of a network of reactions for the thermal atomic layer deposition of PtSi on itself. The slab was cut from the crystal at rev-vdW-DF2's lattice (a = 5.657, b = 3.626, c = 5.967 Å), and is 8.2 Å thick, with its lowest 50% of atoms held and Si outermost. In rev-vdW-DF2 it had the lowest surface energy of 37 endings of 9 low-index faces that aren't polar, each in its smallest cell, at chemical potentials midway between those of the film's equilibria with its two neighbouring solids. In rev-vdW-DF2's tests of this slab with Cl, CO and an adatom, a finer k-mesh than the energies' moved an energy of adsorption by up to 0.02 eV (1.4%), and more held layers by 0.11 eV (9.7%), where the percentages are of those energies' mean size.", "method": "Plane-wave PAW DFT in our DFT code. rev-vdW-DF2 made the structures and vibrations, from starts that learned potentials proposed, and r²SCAN+rVV10, optB88-vdW and RPBE are single points on those structures. optB88-vdW is close kin to rev-vdW-DF2, so their agreement shows little. RPBE has no dispersion, so it binds large fragments too weakly, to the slab and to each other. A star marks what is adsorbed. Energies are electronic, with no zero-point energy unless they say so. PET-MAD ran with D3 dispersion. The slab is Pt48Si48, with its lowest 48 atoms held, in a cell of 1.58 nm² by 27.5 Å, with a dipole correction. Its k-mesh is 2×2 shifted for structures and 2×2 shifted for energies, which are extrapolated from a Gaussian smearing of 0.2 eV. Each energy had a search for lower electronic states. rev-vdW-DF2's also tested for a magnet, and the other methods have spin only where it found one. In a bond or a structure the slab's atoms are marked (s) and the layer's (l), and z is from the slab's highest atom under the layer alone. Atoms count as bonded within 1.22 times the sum of their covalent radii plus 0.1 Å, and hollows of different stacking aren't told apart. Wavenumbers are with the slab held still, so by the reduced mass the stretch of a bond to one of its atoms is too low, by up to about half where that atom is much the lighter. The layer is held still too, so the stretch of a heavy atom's bond to one of its light atoms can be several times too low. The layer's copies are spectators, and whatever the equation names is added to them. Every structure has that same count, which stay whole on the slab but are arranged anew, and its energy is taken against the layer alone, as its own search arranged it, which needn't be the lowest way. What is added can squeeze the spectators into the rest of a small cell, which can cost more than on a wide face at this coverage. Only a metal atom that is added, bare or in a complex, may bond to spectators, and not if one of its ligands is their like. Any other bond to one counts as another species, and so as another step. Whether such a layer would form, or last at a process's temperature, isn't tested here. Each reactant and product is at its lowest found, in a cell of its own with the whole layer. But Pt(CH3)2(CO)2* was sought by landing the free molecule, so a lower form may lie behind a barrier. A path may pass through such a form, and the values still count from the given one.", "the_layer_alone_in_rev-vdW-DF2": {"copies_by_their_bonds": {"C to 1 Si": 6}}, "search": "The learned potential PET-MAD began 18 scans and 40 guesses with the bonds half made, tried tops in 64 further arrangements of the spectators, and refined the lowest. DFT tried 3 of its lowest paths, and a lower one may exist. Moves between sites, of the spectators too, are taken to be faster than the step.", "known_errors": ["Against 15 barriers of small molecules on Ru, Rh, Ir and NiAl, derived from measurements (three are those of functionals that match molecular beams, one of them RPBE), the mean absolute error was 0.41 eV (46% of the mean size) in rev-vdW-DF2, 0.50 (55%) in r²SCAN+rVV10, 0.35 (39%) in optB88-vdW and 0.16 (18%) in RPBE. On average rev-vdW-DF2 put the 7 from the gas 0.56 eV (77%) too low, the 5 splittings on the surface 0.29 eV (31%) too low and the 3 recombinations 0.28 eV (22%) too high. In rev-vdW-DF2, 29 differences between them of over 0.2 eV (0.87 on average) were 58% off, and 86% had the right sign. So rev-vdW-DF2 missed our pass mark (0.2 eV and 25%, with differences under 50% off and 85% right in sign). RPBE met it. Trends between faces are barely tested. No measured case had a halogen, a precursor or a large ligand, or was on Mo or a silicide.", "In all 26 whole reactions that were checked against tabulated enthalpies (of metal halides, carbonyls and RuO₄), all four methods put the way from the gaseous precursor to the film too far uphill, by a mean 1.6 to 1.9 eV a molecule (47% to 57% of the mean size). Their spread doesn't show this error, and how it's shared among the steps is unknown.", "That check is of clean faces. Among spectators only two values were checked, water's binding among O on Ru and CO's barrier to burning among O on Rh (with 0.44 of a layer, against the measured 0.5), and the mean absolute error was 0.18 eV (20% of the mean size) in rev-vdW-DF2, 0.33 (37%) in r²SCAN+rVV10, 0.18 (21%) in optB88-vdW and 0.27 (30%) in RPBE. These are too few for a pass.", "A lower arrangement may exist. A fragment that is no step's reactant has seldom had such a start.", "Of 161 random states and tops on covered faces, a search twice as long from another seed found one lower by over 0.1 eV for 29 (18%), by 1.12 eV at most, and only a higher one for 25. It found one for 1 of the 2 that had none.", "In 14 random cases with no spin in the narrower cells, VASP's r²SCAN+rVV10 gave the saddles' heights over their two ends within 0.008 eV of this program's on average (1.0% of their mean size), and 0.04 eV at worst."], "outcome": "The top is a saddle that was converged on DFT's forces, with a negative curvature along its mode. DFT relaxations from its two sides gave the structures before and after it. Those could stop at 0.05 eV/Å, so either may be a shelf and no true minimum.", "top_above_the_reactants_eV": {"covered": {"rev-vdW-DF2": 0.22, "r²SCAN+rVV10": 0.2, "optB88-vdW": 0.2, "RPBE": 0.11, "range": "0.11 eV, 60% of their mean size (0.02 eV without RPBE)"}, "clean": {"rev-vdW-DF2": 0.52, "r²SCAN+rVV10": 0.4, "optB88-vdW": 0.61, "RPBE": 0.62}}, "top_above_the_free_molecule_eV": {"covered": {"rev-vdW-DF2": -1.04, "r²SCAN+rVV10": -1.34, "optB88-vdW": -1.19, "RPBE": 0.24, "range": "1.58 eV, 166% of their mean size (0.30 eV without RPBE)", "signs": "differ, but only by RPBE's"}, "clean": {"rev-vdW-DF2": -0.83, "r²SCAN+rVV10": -1.23, "optB88-vdW": -0.83, "RPBE": 0.42}}, "rise_of_the_top_from_the_clean_face_eV": {"rev-vdW-DF2": -0.21, "r²SCAN+rVV10": -0.1, "optB88-vdW": -0.36, "RPBE": -0.18, "range": "0.26 eV, 122% of their mean size (0.26 eV without RPBE)", "signs": "agree"}, "entrance": "PET-MAD pressed the molecule through the layer onto the slab and lifted it off in several ways, and DFT relaxed only the highest point of the lowest one or two, with the height of its centre held and springs that keep its bonds from stretching far, which can raise it. A point whose layer then moved by over 0.8 Å is passed over, so the easiest way in may be lower. It lay 3.1 Å from the slab, and at -0.24 eV against the free molecule in rev-vdW-DF2. So no clear barrier over the gas was seen, but the potential may hide one further in. The layer moved by up to 0.7 Å in that relaxation, so a point further in may lie higher.", "rates": {"about": "By transition-state theory, at kT/h over the highest in free energy of the top and the two sides, with no tunnelling, diffusion or count of equivalent paths. Where two fragments meet, a constant is per site, and is to be multiplied by both coverages. The adsorbate's atoms vibrate harmonically on a rigid slab, with imaginary modes and those under 50 cm⁻¹ raised to that, which understates the entropy of what is loosely bound. They leave out the layer's own vibrations and the entropy of its arrangements. The products apart have no energy here, so no rise to them is counted.", "°C": [200, 300, 400], "forward": {"rev-vdW-DF2_zero_point_change_to_the_top_eV": -0.04, "rev-vdW-DF2_prefactor_over_the_top_at_300_°C_per_s": "2.0e+13", "log10_rate_constant_per_s": {"rev-vdW-DF2": [11.2, 11.7, 11.9], "r²SCAN+rVV10": [11.5, 11.8, 12.1], "optB88-vdW": [11.5, 11.8, 12.1], "RPBE": [12.4, 12.6, 12.8], "range": [1.2, 0.9, 0.9], "range_without_RPBE": [0.3, 0.1, 0.2]}}, "from_the_gas": {"about": "Of an ideal gas that is trapped at every collision, and then either leaves or takes this step, on 15 sites a nm². It assumes a free way to where the path begins, which may be a ready hole in the layer, so the real chance may be orders of magnitude lower.", "collisions_per_site_and_s_at_10_Pa": [4800.0, 4400.0, 4000.0], "log10_chance_per_collision_if_the_way_in_is_free": {"rev-vdW-DF2": [0.0, 0.0, 0.0], "r²SCAN+rVV10": [0.0, 0.0, 0.0], "optB88-vdW": [0.0, 0.0, 0.0], "RPBE": [-7.9, -7.3, -6.9], "range": [7.9, 7.3, 6.9], "range_without_RPBE": [0.0, 0.0, 0.0]}}}, "in_rev-vdW-DF2": {"apart": {"Pt(CH3)2(CO)2*": "Pt to 1 Si; C to 1 Si"}, "along_the_path": {"before": {"eV_against_the_top_on_the_structures_mesh": -0.15, "parting_Pt1–C12_Å": 2.23, "bonded": "Pt to 1 Si; C to 1 Si"}, "top": {"eV_against_the_top_on_the_structures_mesh": 0.0, "parting_Pt1–C12_Å": 3.01, "bonded": "Pt to 1 Si; C to 1 Si"}, "after": {"eV_against_the_top_on_the_structures_mesh": -0.04, "parting_Pt1–C12_Å": 3.75, "bonded": "Pt to 1 Si; C to 1 Si"}}, "at_the_top": {"bonds_to_the_slab_Å": {"Pt1–Si(s)": [2.38], "C12–Si(s)": [1.9]}, "own_bonds_Å": {"Pt1–C2": 2.14, "Pt1–C6": 2.1, "Pt1–C10": 1.89, "C10–O11": 1.15, "C12–O13": 1.16}, "bader_charge_e": -0.94, "bader_charges_e": {"Pt1": 0.09, "C2": -0.15, "C6": -0.21, "C10": 0.99, "O11": -1.14, "C12": 0.59, "O13": -1.05}, "work_function_eV": {"the_layer_alone": 4.23, "with_it": 4.61}, "wavenumbers_cm-1": "62i 29 37 51 69 75 90 95 110 133 136 157 226 273 309 319 446 467 470 504 536 721 756 793 829 1154 1202 1393 1402 1417 1417 1916 1994 2899 2952 2965 2998 3037 3049", "to_the_nearest_spectators_Å": ["H8–H(l) 2.46", "O13–H(l) 2.62", "O11–H(l) 2.79"], "structure_Å": "Pt1 0.00 0.00 2.36; C2 -0.30 -0.34 4.46; H3 -0.40 0.64 4.94; H4 0.53 -0.89 4.92; H5 -1.23 -0.90 4.58; C6 -1.78 1.10 2.51; H7 -2.35 0.84 3.42; H8 -2.45 1.01 1.64; H9 -1.50 2.17 2.58; C10 1.68 -0.86 2.43; O11 2.73 -1.32 2.58; C12 -2.35 -1.78 1.76; O13 -2.75 -2.06 2.81; Si(s) 0.10 0.62 0.07; Si(s) -2.32 -1.90 -0.14; H(l) -4.44 2.36 2.16; H(l) -2.86 -4.63 2.31; H(l) 2.75 -4.10 2.32"}}, "notes": ["In RPBE the reactant lies above the free molecule at this structure, so barriers and rates from that state mean little there."], "doubts": ["Some of these results are doubtful; see the notes after them."], "notes_on_the_results": {"doubts": ["On PET-MAD 23 of 112 starts of Pt(CH3)2(CO)2* on the clean face broke up, so it may split as it lands. Its state is only the lowest that stayed whole."]}, "run_times": ["a search for a fragment's layers with the learned potential PET-MAD (176 atoms): 6,573 s on 16 vCPUs (AMD EPYC).", "anneals by molecular dynamics, and relaxations with a learned potential, and not DFT (120 atoms): 118 s on one shared H100.", "relaxations with a learned potential, and not DFT (120 atoms): 1 s on one shared H100.", "rev-vdW-DF2 relaxation of a slab in our DFT code, 4 runs (120 atoms): 216 to 423 s each on 16 vCPUs (AMD EPYC).", "rev-vdW-DF2 single point on a slab in our DFT code, with a search for lower electronic states, 4 runs (120 to 133 atoms): 54 to 1,167 s each on 16 vCPUs (AMD EPYC, Intel Xeon).", "a search for a fragment's poses with the learned potential PET-MAD (109 atoms): 2,418 s on 16 vCPUs (Intel Xeon).", "a search for a step's saddles with the learned potential PET-MAD, 2 runs (109 to 133 atoms): 2,084 to 2,297 s each on 16 vCPUs (Intel Xeon).", "a search for a fragment's poses among spectators with the learned potential PET-MAD (133 atoms): 1,195 s on 16 vCPUs (Intel Xeon).", "rev-vdW-DF2 search for a saddle and its ends in our DFT code, with the learned potential PET-MAD choosing the steps (133 atoms): 1,680 s on 16 vCPUs (Intel Xeon).", "r²SCAN+rVV10 single point on a slab in our DFT code, with a search for lower electronic states, 2 runs (120 to 133 atoms): 208 to 304 s each on 16 vCPUs (AMD EPYC, Intel Xeon).", "optB88-vdW single point on a slab in our DFT code, with a search for lower electronic states, 2 runs (120 to 133 atoms): 77 to 224 s each on 16 vCPUs (Intel Xeon).", "RPBE single point on a slab in our DFT code, with a search for lower electronic states, 2 runs (120 to 133 atoms): 38 to 106 s each on 16 vCPUs (AMD EPYC, Intel Xeon).", "rev-vdW-DF2 force constants of an adsorbate by finite differences in our DFT code, 3 runs (133 atoms): 971 to 2,199 s each on 16 vCPUs (Intel Xeon)."]}